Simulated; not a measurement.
{"formula": "Zr2TiSe6", "space_group": "C2/m", "property": "infrared spectrum", "method": {"name": "r²SCAN+rVV10, from the harmonic vibrations at Γ and the Born charges, with the response to a field in r²SCAN", "program": "dft", "known_error": "In our tests of r²SCAN on 200 measured infrared and Raman lines of 41 crystals, half of the frequencies were within 1.6% and nine in ten within 7%, soft ones worst, but no intensity was compared with a measurement."}, "notes": ["By symmetry, the optical modes are 8Ag + 4Bg, seen in Raman spectra alone; and 4Au + 8Bu, seen in infrared spectra alone.", "Only a few kinds of bond are examined in naming a mode's motion, so it may also stretch others.", "The lines are at their harmonic, transverse frequencies. Stability away from Γ wasn't calculated. Intensities are areas, averaged over directions and for a mole of the formula as it's written. A relative one has the largest as 100, and is null where symmetry forbids the line. Brackets give the direction of the field that is absorbed. Only the main shares of the kinetic energy are given."], "caution": "Some of these results are doubtful; see the notes after them.", "structure": {"cell": {"a": 13.891, "b": 3.715, "c": 8.901, "beta": 106.15}, "sites": [["Zr", "4i", 0.3341, 0, 0.6718], ["Ti", "2a", 0, 0, 0], ["Se", "4i", 0.0231, 0, 0.2966], ["Se", "4i", 0.3091, 0, 0.3594], ["Se", "4i", 0.3673, 0, 0.9812]], "relaxed_in": "r²SCAN+rVV10", "starting_structure": "a calculated one from the Alexandria database"}, "values": {"infrared_active_lines": 12, "strongest_line_cm-1": null}, "ground_state": {"method": "r²SCAN+rVV10", "program": "dft", "energy_above_hull_meV_per_atom": 16, "magnetic_order": "none"}, "notes_on_the_results": {"notes": ["Those differ slightly, which adds to the error of any difference between the runs, and can by itself fail a check.", "In r²SCAN+rVV10 the gap is only 0.24 eV, under the 0.3 eV that we ask of an infrared spectrum. So the spectrum's numbers are only as calculated, and none but the number of lines counts as a value.", "The Born charges, as means over directions and each element's atoms, are 5.65 for Zr, 5.92 for Ti and −2.87 for Se. A line's dipole needn't follow from the mean Born charges, since their principal values run from 1.92 to 7.95 for Zr, from 2.01 to 8.81 for Ti and from −4.42 to −0.90 for Se.", "The polar mode at 32 cm⁻¹ is so soft that a small error in the forces would move it far.", "The remaining notes are on the crystal's structure and ground state.", "In r²SCAN+rVV10, a gap as narrow as this crystal's is often half the real one, or less."]}, "run_times": {"this_property": ["r²SCAN+rVV10 finite-difference Γ-point phonons with their ground state, 2 runs (9 atoms): 2.6 min (200 k-points) and 6.9 min (768 k-points) on 16 vCPUs (AMD EPYC).", "r²SCAN DFPT permittivity and Born charges with their ground state (9 atoms, 200 k-points, 1,152-point k-mesh for the field's response in a reduced basis): 11 min on 16 vCPUs (AMD EPYC).", "r²SCAN DFPT permittivity and Born charges with their ground state (9 atoms, 768 k-points, further k-points of its own for the field's response): 2.6 min on 16 vCPUs (AMD EPYC).", "Together these used 6.1 vCPU-hours."]}}